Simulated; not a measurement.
{"formula": "Ba3OS2", "space_group": "C2/c", "property": "effective masses", "method": {"name": "r²SCAN+rVV10 without spin–orbit coupling or phonons, as the bare bands' conductivity masses, averaged over each edge's carriers at 300 K", "program": "The DFT code and BoltzTraP2 26.3.1", "known_error": "We have no test on bands as narrow as its holes', whose masses depend strongly on the functional, and whose real carriers often hop as small polarons, while in our tests the electrons' masses of 12 semiconductors were 8% off HSE06's."}, "notes": ["A carrier's mass is the harmonic mean over directions.", "The distance to the next band is the least at one k-point, among the states within 0.1 eV of the edge.", "Coordinates of k are in the reciprocal axes of the conventional cell.", "The remaining notes are on the crystal's structure and ground state.", "The gap in r²SCAN+rVV10 is typically 20 to 30% too narrow, by our tests."], "values": {"electron_mass_mₑ": 1.5, "electron_masses_by_direction_mₑ": {"at 14° from the normal to the bc plane": 0.8, "at 14° from c": 2.5, "along b": 3.0}, "electron_density_of_states_mass_mₑ": 2.1, "effective_density_of_conduction_states_at_300_K_per_cm3": 7.7e+19, "conduction_bottom_at": "zone-boundary point k = (0, 1, 0)", "distance_to_the_next_conduction_band_eV": 0.0, "hole_mass_mₑ": 4.5, "hole_masses_by_direction_mₑ": {"along b": 3.4, "at 8° from the normal to the ab plane": 4.5, "at 8° from a": 6.8}, "hole_density_of_states_mass_mₑ": 7.6, "effective_density_of_valence_states_at_300_K_per_cm3": 5.3e+20, "valence_top_at": "zone-boundary point k = (0.5, 0.5, −0.5)", "distance_to_the_next_valence_band_eV": 0.0}, "structure": {"cell": {"a": 6.846, "b": 13.933, "c": 15.253, "beta": 95.2}, "sites": [["Ba", "4e", 0, 0.0217, 0.25], ["Ba", "4e", 0, 0.3953, 0.25], ["Ba", "8f", 0.1766, 0.3195, 0.8698], ["Ba", "8f", 0.2323, 0.0969, 0.5274], ["O", "8f", 0.22, 0.4938, 0.8432], ["S", "8f", 0.24, 0.102, 0.9278], ["S", "8f", 0.2217, 0.2094, 0.3429]], "relaxed_in": "r²SCAN+rVV10", "starting_structure": "a calculated one from the Alexandria database"}, "ground_state": {"method": "r²SCAN+rVV10", "program": "dft", "energy_above_hull_meV_per_atom": 107, "magnetic_order": "none"}, "run_times": {"this_property": ["r²SCAN+rVV10 single point with band energies, 6 runs (24 atoms, 16 k-points): from 13 s (bands at 28 k-points) to 75 s (bands at 320 k-points) on 16 vCPUs (AMD EPYC), summing to 3.9 min.", "r²SCAN+rVV10 single point with band energies (24 atoms, 16 k-points, bands at 1 k-point): 25 s on 4 vCPUs (Intel Xeon).", "BoltzTraP2, band interpolation and Boltzmann transport (24 atoms, 17 bands, 476 irreducible k-points): 19 s on 4 vCPUs (AMD EPYC).", "Together these used 65 vCPU-minutes."]}}